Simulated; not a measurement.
{"formula": "La3Pd3Ge", "space_group": "Imm2", "property": "relaxed structure and formation energy", "method": {"name": "r²SCAN", "program": "dft", "known_error": "On alloys and other crystals with few anions or none in our tests, it missed measured formation enthalpies by 0.05 eV per atom and volumes by 1.5% on average. Its competing phases and elements may have used any of our builds. Put on one zero, their energies agreed within 0.13 meV per atom in nine of ten, but about one magnetic run in fifty ended in another state."}, "notes": ["A learned potential took the relaxation's first steps, and DFT finished it. No distortion of lower symmetry was looked for, except any that an order of spins or orbitals brings, so the crystal may be unstable against one.", "The hull is built from a list of measured and predicted phases of these elements, in the same method. Most of those were relaxed by a learned potential and then loosely by DFT, which in a few left the potential's cell as it was.", "In our tests the cohesive energies of 22 transition metals missed by 0.4 eV per atom on average, and a compound carries its elements' errors in proportion.", "The states at the Fermi level are averaged over about 0.1 eV.", "A label such as La1 counts that element's sites, in the structure's order.", "The formation energy is relative to double hcp La, fcc Pd (ferromagnetic in r²SCAN, unlike the real metal; the moments lower that metal by about 10 meV per Pd atom) and diamond Ge.", "Our list of phases has no other structure of this formula, so none was compared."], "values": {"formation_energy_eV_per_atom": -0.882, "energy_above_hull_meV_per_atom": 37, "cohesive_energy_eV_per_atom": 4.88, "band_gap_eV": 0.0, "states_at_fermi_level_per_eV_per_atom": 0.53, "unenhanced_sommerfeld_coefficient_mJ_per_K2_per_mol_of_atoms": 1.25, "density_g_per_cm3": 7.73, "volume_Å3_per_atom": 24.81, "magnetic_order": "none", "dimensions_of_bonding": 3, "is_polar": true, "nearest_neighbours_Å": {"Pd–Ge": 2.49, "Pd–Pd": 2.76, "La–Pd": 3.03, "La–Ge": 3.07}, "neighbours": {"La1": "2 Ge at 3.07 Å, 5 Pd at 3.11 Å and 6 La (4 at 4.00 and 2 at 4.06 Å)", "La2": "7 Pd (2 at 3.03, 4 at 3.06 and 1 at 3.35 Å) and 8 La (4 at 4.00, 2 at 4.11 and 2 at 4.19 Å)", "La3": "4 Ge at 3.24 Å and 8 Pd (4 at 3.29, 2 at 3.41 and 2 at 3.65 Å)", "Pd1": "2 Ge at 2.65 Å (111° apart) and 7 La (4 at 3.11, 1 at 3.35 and 2 at 3.41 Å)", "Pd2": "2 Pd at 2.76 Å (104° apart) and 7 La (4 at 3.06, 1 at 3.11 and 2 at 3.65 Å)", "Pd3": "1 Ge at 2.49 Å, 2 Pd at 2.76 Å and 6 La (2 at 3.03 and 4 at 3.29 Å)", "Ge": "3 Pd (1 at 2.49 and 2 at 2.65 Å) and 6 La (2 at 3.07 and 4 at 3.24 Å)"}, "lowest_mixture_of_other_formulas": [{"formula": "LaPd", "space_group": "Cmcm", "share_of_atoms": 0.571, "formation_energy_eV_per_atom": -0.844, "structure_is_from": "the Materials Project"}, {"formula": "LaPdGe", "space_group": "Pnma", "share_of_atoms": 0.429, "formation_energy_eV_per_atom": -1.019, "structure_is_by_analogy": true}], "energy_above_that_mixture_meV_per_atom": 37}, "structure": {"cell": {"a": 4.19, "b": 4.349, "c": 19.058}, "sites": [["La", "2a", 0, 0, 0], ["La", "2a", 0, 0, 0.3626], ["La", "2b", 0, 0.5, 0.1797], ["Pd", "2a", 0, 0, 0.5383], ["Pd", "2a", 0, 0, 0.8368], ["Pd", "2b", 0, 0.5, 0.7479], ["Ge", "2b", 0, 0.5, 0.6175]], "relaxed_in": "r²SCAN", "before_relaxation": {"source": "a calculated one from the Alexandria database", "space_group": "Imm2", "cell": {"a": 4.188, "b": 4.36, "c": 19.169}, "sites": [["La", "2a", 0, 0, 0], ["La", "2a", 0, 0, 0.3628], ["La", "2b", 0, 0.5, 0.1801], ["Pd", "2a", 0, 0, 0.5381], ["Pd", "2a", 0, 0, 0.8383], ["Pd", "2b", 0, 0.5, 0.7475], ["Ge", "2b", 0, 0.5, 0.6172]]}}, "notes_on_the_results": {"notes": ["The relaxed crystal is itself among the listed phases, one from Alexandria.", "No lower state came from starting with parallel or opposed spins."]}, "run_times": {"relaxation_and_ground_state": ["The learned potential PET-MAD, first guess at the structure, which DFT may not use (7 atoms): 14 s on 4 vCPUs (AMD EPYC).", "r²SCAN single point, 8 runs (7 atoms): from 10 s (200 k-points, light settings) to 61 s (512 k-points) on 4 vCPUs, summing to 4.3 min.", "r²SCAN single point, 4 runs (14 atoms, spin-polarised, light settings): from 16 s (96 k-points) to 42 s (100 k-points) on 16 vCPUs, summing to 2.1 min.", "r²SCAN relaxation (7 atoms, 243 k-points, 6 steps): 19 s on 16 vCPUs (Intel Xeon).", "r²SCAN single point with band energies (7 atoms, 240 k-points, bands at 239 k-points): 30 s on 16 vCPUs (Intel Xeon Platinum 8488C).", "Together these used 65 vCPU-minutes."]}}